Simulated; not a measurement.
{"step": "N2* → 2 N*", "face": "ZrSi₂(021)", "about": "Part of a network of reactions for the thermal atomic layer deposition of ZrSi2 on itself. The slab was cut from the crystal at rev-vdW-DF2's lattice (a = 3.698, b = 14.789, c = 3.674 Å), and is 8.9 Å thick, with its lowest 56% of atoms held and Si outermost. In rev-vdW-DF2 it had the lowest surface energy, by only 2.8%, of 36 endings of 9 low-index faces that aren't polar, each in its smallest cell, at chemical potentials midway between those of the film's equilibria with its two neighbouring solids. In rev-vdW-DF2's tests of this slab with Cl, CO and an adatom, a finer k-mesh than the energies' moved an energy of adsorption by up to 0.02 eV (1.3%), a wider cell (where the site was the same) by 0.03 eV (2.3%), and more held layers by 0.10 eV (7.1%), where the percentages are of those energies' mean size. By rev-vdW-DF2's static energies this ending would take up more Si even at the film's Si-poor limit, so a lone fragment here binds to a face that would probably be partly covered.", "method": "Plane-wave PAW DFT in our DFT code. rev-vdW-DF2 made the structures and vibrations, from starts that learned potentials proposed, and r²SCAN+rVV10, optB88-vdW and RPBE are single points on those structures. optB88-vdW is close kin to rev-vdW-DF2, so their agreement shows little, and RPBE has no dispersion, so it binds large fragments too weakly. A star marks what is adsorbed. Each fragment is alone in its cell on a clean face, where a film that grows is crowded and rough. Energies are electronic, with no zero-point energy unless they say so. The slab is Zr18Si36, with its lowest 30 atoms held, in a cell of 0.92 nm² by 22.5 Å, with a dipole correction. Its k-mesh is 2×2 shifted for structures and 3×3 for energies, which are extrapolated from a Gaussian smearing of 0.2 eV. Each energy had a search for lower electronic states. rev-vdW-DF2's also tested for a magnet, and the other methods have spin only where it found one. Wavenumbers are with the slab held still, so by the reduced mass the stretch of a bond to one of its atoms is too low, by up to about half where that atom is much the lighter. Reactants and products are each at their lowest found, and apart, from runs that aren't among those timed here. Free molecules and solids were relaxed in rev-vdW-DF2 too, in cells and meshes of their own, and each method has one cutoff for them and the slab. Atoms count as bonded within 1.22 times the sum of their covalent radii plus 0.1 Å, and hollows of different stacking aren't told apart.", "search": "The learned potential PET-MAD began 18 scans and 40 guesses with the bonds half made, and refined the lowest, which it also tried at 24 other places. Another learned potential climbed from 32 copies of the lowest tops. DFT tried 3 of the lowest paths, and a lower one may exist. Moves between sites and conformers are taken to be faster than the step. One calculator jumped between all these structures, which is the likely cause of any warning on its trajectory's energy.", "known_errors": ["Against 15 barriers of small molecules on Ru, Rh, Ir and NiAl, derived from measurements (three are those of functionals that match molecular beams, one of them RPBE), the mean absolute error was 0.41 eV (46% of the mean size) in rev-vdW-DF2, 0.50 (55%) in r²SCAN+rVV10, 0.35 (39%) in optB88-vdW and 0.16 (18%) in RPBE. On average rev-vdW-DF2 put the 7 from the gas 0.56 eV (77%) too low, the 5 splittings on the surface 0.29 eV (31%) too low and the 3 recombinations 0.28 eV (22%) too high. In rev-vdW-DF2, 29 differences between them of over 0.2 eV (0.87 on average) were 58% off, and 86% had the right sign. So rev-vdW-DF2 missed our pass mark (0.2 eV and 25%, with differences under 50% off and 85% right in sign). RPBE met it. Trends between faces are barely tested. No measured case had a halogen, a precursor or a large ligand, or was on Mo or a silicide.", "A random 162 steps were searched again on PET-MAD alone, about three times as hard and from another seed. In rev-vdW-DF2 its top was over 0.1 eV lower (about 14% of a typical barrier) in 24, and that much higher in 11. Only 10 of the lower ones were converged saddles that lead to the products, and those were at most 0.5 eV lower.", "As a test of the program alone, VASP made r²SCAN+rVV10 single points on the same structures for 1099 steps of smaller fragments without spin. Its barriers differed from our DFT code's by a mean 0.004 eV (0.6% of their mean size), and by at most 0.03."], "outcome": "The top is a saddle that was converged on DFT's forces, with a negative curvature along its mode. DFT relaxations from its two sides gave the structures before and after it. Those could stop at 0.05 eV/Å, so either may be a shelf and no true minimum.", "top_above_the_reactants_eV": {"rev-vdW-DF2": 0.97, "r²SCAN+rVV10": 1.13, "optB88-vdW": 0.93, "RPBE": 1.41, "range": "0.48 eV, 43% of their mean size (0.20 eV without RPBE)"}, "top_above_the_free_molecule_eV": {"rev-vdW-DF2": 0.6, "r²SCAN+rVV10": 0.78, "optB88-vdW": 0.55, "RPBE": 1.44, "range": "0.89 eV, 106% of their mean size (0.23 eV without RPBE)", "signs": "agree"}, "reaction_energy_eV": {"rev-vdW-DF2": -2.09, "r²SCAN+rVV10": -2.19, "optB88-vdW": -2.15, "RPBE": -1.5, "range": "0.69 eV, 35% of their mean size (0.10 eV without RPBE)", "signs": "agree"}, "rates": {"about": "By transition-state theory, at kT/h over the highest in free energy of the top and the two sides, with no tunnelling, diffusion or count of equivalent paths. Where two fragments meet, a constant is per site, and is to be multiplied by both coverages. The adsorbate's atoms vibrate harmonically on a rigid slab, with imaginary modes and those under 50 cm⁻¹ raised to that, which understates the entropy of what is loosely bound.", "°C": [200, 300, 400], "forward": {"rev-vdW-DF2_zero_point_change_to_the_top_eV": -0.06, "rev-vdW-DF2_prefactor_over_the_top_at_300_°C_per_s": "3.2e+11", "log10_rate_constant_per_s": {"rev-vdW-DF2": [1.8, 3.5, 4.6], "r²SCAN+rVV10": [0.1, 2.1, 3.5], "optB88-vdW": [2.3, 3.9, 5.0], "RPBE": [-2.9, -0.4, 1.4], "range": [5.2, 4.3, 3.6], "range_without_RPBE": [2.2, 1.8, 1.5]}}, "backward": {"rev-vdW-DF2_zero_point_change_to_the_top_eV": -0.04, "rev-vdW-DF2_prefactor_over_the_top_at_300_°C_per_s": "7.2e+12", "log10_rate_constant_per_s": {"rev-vdW-DF2": [-19.4, -13.7, -9.7], "r²SCAN+rVV10": [-22.1, -16.0, -11.7], "optB88-vdW": [-19.5, -13.8, -9.8], "RPBE": [-17.8, -12.4, -8.6], "range": [4.3, 3.6, 3.1], "range_without_RPBE": [2.7, 2.3, 2.0]}}, "from_the_gas": {"about": "Of an ideal gas that is trapped at every collision, and then either leaves or takes this step, on 15 sites a nm².", "collisions_per_site_and_s_at_10_Pa": [15000.0, 14000.0, 13000.0], "log10_chance_per_collision": {"rev-vdW-DF2": [-10.0, -8.9, -8.1], "r²SCAN+rVV10": [-11.9, -10.4, -9.4], "optB88-vdW": [-9.4, -8.4, -7.6], "RPBE": [-19.0, -16.3, -14.3], "range": [9.6, 7.9, 6.7], "range_without_RPBE": [2.5, 2.0, 1.8]}}}, "in_rev-vdW-DF2": {"apart": {"N2*": "N to 1 Zr", "N*": "N to 2 Si and 2 Zr"}, "along_the_path": {"before": {"eV_against_the_top_on_the_structures_mesh": -0.42, "parting_N1–N2_Å": 1.4, "bonded": "N to 1 Si and 2 Zr; N to 1 Si and 1 Zr"}, "top": {"eV_against_the_top_on_the_structures_mesh": 0.0, "parting_N1–N2_Å": 1.86, "bonded": "N to 1 Si and 2 Zr; N to 1 Si and 1 Zr"}, "after": {"eV_against_the_top_on_the_structures_mesh": -1.11, "parting_N1–N2_Å": 3.02, "bonded": "N to 1 Si and 2 Zr; N to 1 Si and 1 Zr"}}, "at_the_top": {"bonds_to_the_slab_Å": {"N1–Si(s)": [1.78], "N1–Zr(s)": [2.17, 2.27], "N2–Si(s)": [1.75], "N2–Zr(s)": [2.1]}, "bader_charge_e": -2.66, "bader_charges_e": {"N1": -1.4, "N2": -1.26}, "work_function_eV": {"clean": 4.95, "with_it": 5.15}, "d_band_centre_of_the_bonded_atoms_when_clean_eV": 1.31, "largest_move_of_a_slab_atom_Å": 0.36, "wavenumbers_cm-1": "420i 319 357 456 549 564", "structure_Å": "N1 0.00 0.00 0.32; N2 0.18 -1.83 0.65; Zr(s) -0.95 -1.51 -1.09; Zr(s) 1.04 1.38 -0.99; Si(s) -1.52 0.92 0.24; Si(s) 1.37 -2.77 -0.21"}}, "notes": ["No barrier was sought between the gas and its adsorbed state."], "run_times": ["a search for a fragment's poses with the learned potential PET-MAD (56 atoms): 177 s on 16 vCPUs (Intel Xeon).", "a search for a step's saddles with the learned potential PET-MAD (56 atoms): 307 s on 16 vCPUs (AMD EPYC).", "rev-vdW-DF2 search for a saddle and its ends in our DFT code, with the learned potential PET-MAD choosing the steps (56 atoms): 278 s on 16 vCPUs (AMD EPYC).", "rev-vdW-DF2 relaxation of a slab in our DFT code (54 atoms): 18 s on 16 vCPUs (AMD EPYC).", "rev-vdW-DF2 single point on a slab in our DFT code, with a search for lower electronic states, 3 runs (54 to 56 atoms): 11 to 236 s each on 16 vCPUs (AMD EPYC, Intel Xeon).", "r²SCAN+rVV10 single point on a slab in our DFT code, with a search for lower electronic states, 2 runs (54 to 56 atoms): 40 to 126 s each on 16 vCPUs (AMD EPYC, Intel Xeon).", "optB88-vdW single point on a slab in our DFT code, with a search for lower electronic states, 2 runs (54 to 56 atoms): 16 to 50 s each on 16 vCPUs (AMD EPYC, Intel Xeon).", "RPBE single point on a slab in our DFT code, with a search for lower electronic states, 2 runs (54 to 56 atoms): 12 to 42 s each on 16 vCPUs (AMD EPYC, Intel Xeon).", "searches for saddles and their ends with a learned potential, and not DFT (56 atoms): 17 s on one shared H100.", "rev-vdW-DF2 force constants of an adsorbate by finite differences in our DFT code (56 atoms): 79 s on 16 vCPUs (AMD EPYC)."]}